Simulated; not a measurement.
{"fragment": "WCl6", "formula": "WCl6", "covered_by": "Cl*, 8 in the cell, or 6.4 a nm²", "face": "tetragonal WSi₂(112)", "about": "Part of a network of reactions for the thermal atomic layer deposition of WSi2 on itself. The slab was cut from the crystal at rev-vdW-DF2's lattice (a = 3.226, c = 7.858 Å), and is 8.4 Å thick, with its lowest 57% of atoms held and Si outermost. In rev-vdW-DF2 it had the lowest surface energy of 19 endings of 9 low-index faces that aren't polar, each in its smallest cell, at chemical potentials midway between those of the film's equilibria with its two neighbouring solids. In rev-vdW-DF2's tests of this slab with Cl, CO and an adatom, a finer k-mesh than the energies' moved an energy of adsorption by up to 0.005 eV (0.3%), a wider cell (where the site was the same) by 0.04 eV (2.4%), and more held layers by 0.09 eV (5.5%), where the percentages are of those energies' mean size. Its outer atoms shift off their symmetric places, in patterns that lie within 0.02 eV a cell of one another. The film is taken to be this form of the crystal, though it may grow in another, or be amorphous.", "method": "Plane-wave PAW DFT in our DFT code. rev-vdW-DF2 made the structures and vibrations, from starts that learned potentials proposed, and r²SCAN+rVV10, optB88-vdW and RPBE are single points on those structures. optB88-vdW is close kin to rev-vdW-DF2, so their agreement shows little. RPBE has no dispersion, so it binds large fragments too weakly, to the slab and to each other. A star marks what is adsorbed. Energies are electronic, with no zero-point energy unless they say so. PET-MAD ran with D3 dispersion. The slab is W24Si60, with its lowest 48 atoms held, in a cell of 1.24 nm² by 30 Å, with a dipole correction. Its k-mesh is 2×2 shifted for structures and 3×3 for energies, which are extrapolated from a Gaussian smearing of 0.2 eV. Each energy had a search for lower electronic states. rev-vdW-DF2's also tested for a magnet, and the other methods have spin only where it found one. In a bond or a structure the slab's atoms are marked (s) and the layer's (l), and z is from the slab's highest atom under the layer alone. Atoms count as bonded within 1.22 times the sum of their covalent radii plus 0.1 Å, and hollows of different stacking aren't told apart. Wavenumbers are with the slab held still, so by the reduced mass the stretch of a bond to one of its atoms is too low, by up to about half where that atom is much the lighter. The layer is held still too, so the stretch of a heavy atom's bond to one of its light atoms can be several times too low. The layer's copies are spectators, and whatever the equation names is added to them. Every structure has that same count, which stay whole on the slab but are arranged anew, and its energy is taken against the layer alone, as its own search arranged it, which needn't be the lowest way. What is added can squeeze the spectators into the rest of a small cell, which can cost more than on a wide face at this coverage. Only a metal atom that is added, bare or in a complex, may bond to spectators, and not if one of its ligands is their like. Any other bond to one counts as another species, and so as another step. Whether such a layer would form, or last at a process's temperature, isn't tested here.", "the_layer_alone_in_rev-vdW-DF2": {"copies_by_their_bonds": {"Cl to 1 Si": 6, "Cl to 1 Si and 1 W": 2}, "it_rebuilds_the_face": "It moves atoms of the slab by up to about 1.3 Å."}, "known_errors": ["Against 9 binding energies of H, O and small molecules on Ru, Rh and Ir, derived from measurements, the mean absolute error was 0.33 eV (29% of the mean size) in rev-vdW-DF2, 0.49 (43%) in r²SCAN+rVV10, 0.33 (29%) in optB88-vdW and 0.29 (25%) in RPBE. In rev-vdW-DF2, all of them were too strong. RPBE's error is mostly that of NH₃ and two alkanes, which it binds too weakly or not at all. In rev-vdW-DF2, 7 differences between them of over 0.2 eV (0.61 on average) were 25% off, and 100% had the right sign. So rev-vdW-DF2 missed our pass mark (0.2 eV and 25%, with differences under 50% off and 85% right in sign). Trends between faces are barely tested. No measured case had a halogen, a precursor or a large ligand, or was on Mo or a compound.", "In all 26 whole reactions that were checked against tabulated enthalpies (of metal halides, carbonyls and RuO₄), all four methods put the way from the gaseous precursor to the film too far uphill, by a mean 1.6 to 1.9 eV a molecule (47% to 57% of the mean size). Their spread doesn't show this error, and how it's shared among the steps is unknown.", "That check is of clean faces. Among spectators only two values were checked, water's binding among O on Ru and CO's barrier to burning among O on Rh (with 0.44 of a layer, against the measured 0.5), and the mean absolute error was 0.18 eV (20% of the mean size) in rev-vdW-DF2, 0.33 (37%) in r²SCAN+rVV10, 0.18 (21%) in optB88-vdW and 0.27 (30%) in RPBE. These are too few for a pass.", "A lower arrangement may exist. A fragment that is no step's reactant has seldom had such a start.", "Of 161 random states and tops on covered faces, a search twice as long from another seed found one lower by over 0.1 eV for 29 (18%), by 1.12 eV at most, and only a higher one for 25. It found one for 1 of the 2 that had none.", "In 14 random cases with no spin in the narrower cells, VASP's r²SCAN+rVV10 gave the saddles' heights over their two ends within 0.008 eV of this program's on average (1.0% of their mean size), and 0.04 eV at worst."], "search": "The learned potential PET-MAD relaxed 112 starts, and then 96 changes to the lowest. The starts brought the free molecule down onto the layer or into a hole in it, or took its poses from the clean face, so a lower form may lie behind a barrier. Some were set aside, as it broke up (17 starts); one of the slab's atoms left its site (13 starts). Another learned potential relaxed the lowest again. DFT relaxed 5 of the proposed structures.", "reaction": "WCl6(g) → WCl6*", "its_energy_eV": {"covered": {"rev-vdW-DF2": -0.69, "r²SCAN+rVV10": -0.83, "optB88-vdW": -0.9, "RPBE": 0.52, "range": "1.42 eV, 193% of their mean size (0.21 eV without RPBE)", "signs": "differ, but only by RPBE's"}, "clean": {"rev-vdW-DF2": -2.27, "r²SCAN+rVV10": -2.83, "optB88-vdW": -2.41, "RPBE": -1.3}}, "rise_from_the_clean_face_eV": {"rev-vdW-DF2": 1.58, "r²SCAN+rVV10": 2.0, "optB88-vdW": 1.51, "RPBE": 1.81, "range": "0.49 eV, 28% of their mean size (0.49 eV without RPBE)", "signs": "agree"}, "in_rev-vdW-DF2": {"bonded": "Cl to 1 Si", "bonded_on_the_clean_face": "Cl to 1 Si (×2)", "bonds_to_the_slab_Å": {"Cl2–Si(s)": [2.21]}, "own_bonds_Å": {"W1–Cl2": 2.81, "W1–Cl3": 2.28, "W1–Cl4": 2.31, "W1–Cl5": 2.28, "W1–Cl6": 2.24, "W1–Cl7": 2.31}, "bader_charge_e": -0.58, "bader_charges_e": {"W1": 2.17, "Cl2": -0.67, "Cl3": -0.41, "Cl4": -0.44, "Cl5": -0.41, "Cl6": -0.36, "Cl7": -0.44}, "work_function_eV": {"the_layer_alone": 5.46, "with_it": 5.58}, "moment_of_the_cell_μB": 0.77, "to_the_nearest_spectators_Å": ["Cl2–Cl(l) 3.21", "Cl2–Cl(l) 3.25", "Cl3–Cl(l) 3.42"], "structure_Å": "W1 0.00 0.00 4.22; Cl2 -1.05 -0.82 1.75; Cl3 0.53 1.83 2.97; Cl4 2.11 -0.83 3.76; Cl5 -0.68 -2.12 4.72; Cl6 0.59 0.73 6.25; Cl7 -2.17 0.76 4.45; Si(s) 0.22 -1.88 0.28; Cl(l) 1.04 -3.26 1.63; Cl(l) 1.81 -0.26 0.31; Cl(l) -2.44 2.46 1.39"}, "doubts": ["Some of these results are doubtful; see the notes after them."], "notes_on_the_results": {"doubts": ["WCl6*, with the layer, moves an atom of the slab by about 1.66 Å, so it doesn't simply lie on the face as that was cut.", "On PET-MAD 18 of 112 starts of WCl6* broke up, so it may split where it reaches the slab, as most of those starts put it in a ready hole in the layer. Its state is only the lowest that stayed whole.", "In WCl6* one W–Cl bond is 2.81 Å, against another's 2.24, so that ligand has nearly left.", "In rev-vdW-DF2 1 of 5 starts of WCl6* on the clean face didn't stay as they were. The lowest of those became WCl5* + Cl*, 0.02 eV above the given state, which may be short-lived."]}, "run_times": ["a search for a fragment's layers with the learned potential PET-MAD (102 atoms): 2,910 s on 16 vCPUs (AMD EPYC).", "anneals by molecular dynamics, and relaxations with a learned potential, and not DFT (92 atoms): 104 s on one shared H100.", "relaxations with a learned potential, and not DFT, 2 runs (92 to 99 atoms): 1 to 2 s each on one shared H100.", "rev-vdW-DF2 relaxation of a slab in our DFT code, 10 runs (92 to 99 atoms): 60 to 518 s each on 16 vCPUs (AMD EPYC, Intel Xeon).", "rev-vdW-DF2 single point on a slab in our DFT code, with a search for lower electronic states, 4 runs (92 to 99 atoms): 25 to 503 s each on 16 vCPUs (AMD EPYC).", "a search for a fragment's poses with the learned potential PET-MAD (91 atoms): 1,088 s on 16 vCPUs (AMD EPYC).", "a search for a fragment's poses among spectators with the learned potential PET-MAD (99 atoms): 1,109 s on 16 vCPUs (Intel Xeon).", "r²SCAN+rVV10 single point on a slab in our DFT code, with a search for lower electronic states, 2 runs (92 to 99 atoms): 133 to 700 s each on 16 vCPUs (AMD EPYC).", "optB88-vdW single point on a slab in our DFT code, with a search for lower electronic states, 2 runs (92 to 99 atoms): 37 to 248 s each on 16 vCPUs (AMD EPYC).", "RPBE single point on a slab in our DFT code, with a search for lower electronic states, 2 runs (92 to 99 atoms): 67 to 264 s each on 16 vCPUs (AMD EPYC).", "rev-vdW-DF2 force constants of an adsorbate by finite differences in our DFT code, 2 runs (99 atoms): 511 to 1,165 s each on 16 vCPUs (AMD EPYC, Intel Xeon)."]}